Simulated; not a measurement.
{"formula": "Fe3Rh2", "space_group": "C2/m", "property": "band gap", "method": {"name": "HSE06, without phonons or spin–orbit coupling", "program": "dft", "known_error": "In our tests HSE06 closed several narrow gaps, of up to 0.3 eV, and an optical one of 0.75 eV. A zero can also be false where the real crystal has a lower symmetry."}, "notes": ["The remaining notes are on the crystal's structure and ground state.", "r²SCAN puts the magnetic metals Cr, Fe and Co too low in energy beside many of their compounds, so one that has been made can seem unstable, most of all where that element is among its competing phases.", "r²SCAN can give a metal moments that are too large, or that the real one lacks, and can choose the wrong order."], "caution": "The crystal's structure or ground state is in some doubt; see the notes after the results.", "values": {"band_gap_eV": 0.0}, "structure": {"cell": {"a": 9.413, "b": 2.923, "c": 6.589, "beta": 134.03}, "sites": [["Fe", "2a", 0, 0, 0], ["Fe", "4i", 0.2069, 0, 0.8072], ["Rh", "4i", 0.4122, 0, 0.6109]], "relaxed_in": "r²SCAN", "starting_structure": "a calculated one from the Alexandria database"}, "ground_state": {"method": "r²SCAN", "program": "dft", "energy_above_hull_meV_per_atom": 78, "band_gap_eV": 0.0, "magnetic_order": "ferromagnetic"}, "notes_on_the_results": {"notes": ["Neither spin has a gap at the Fermi level in HSE06.", "The remaining notes are on the crystal's structure and ground state.", "Another structure of this formula, one from Alexandria in space group I4/mmm, lies 66 meV per atom below the crystal.", "The ground state leaves out spin–orbit coupling, which is strong on Rh, and can change or remove the moments, and with them the order and any gap."]}, "run_times": {"this_property": ["HSE06 single point with band energies (5 atoms, 225 k-points, bands at 15 k-points, spin-polarised): 28 s on 16 vCPUs (Intel Xeon).", "HSE06 single point (5 atoms, 225 k-points, spin-polarised): 30 s on 16 vCPUs (Intel Xeon).", "Together these used 15 vCPU-minutes."]}}